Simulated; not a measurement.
{"formula": "AgInO2", "space_group": "P6_3/mmc", "property": "band gap under pressure", "method": {"name": "r²SCAN, from cells of slightly less and more volume with the shape and atoms relaxed, at 0 K", "program": "dft", "known_error": "In our tests of r²SCAN on nine mostly stiff crystals without moments, the gap's dE/d ln V was on average 1.0 eV from the measured one and its dE/dP 7 meV per GPa, though a soft crystal's error per GPa can be many times that."}, "notes": ["The remaining notes are on the crystal's structure and ground state.", "r²SCAN puts Cu's and Ag's filled d levels too high, so such a compound's gap is typically 0.8 to 1.5 eV too narrow, and can close."], "structure": {"cell": {"a": 3.284, "c": 12.636}, "sites": [["Ag", "2c", "1/3", "2/3", 0.25], ["In", "2a", 0, 0, 0], ["O", "4f", "1/3", "2/3", 0.0851]], "relaxed_in": "r²SCAN", "starting_structure": "a calculated one from the Open Quantum Materials Database"}, "values": {"gap_slope_with_pressure_meV_per_GPa": 17.2, "gap_slope_with_log_volume_eV": -2.1, "least_direct_gap_slope_with_log_volume_eV": -3.08, "hydrostatic_bulk_modulus_GPa": 123}, "ground_state": {"method": "r²SCAN", "program": "dft", "energy_above_hull_meV_per_atom": 0, "band_gap_eV": 0.75, "magnetic_order": "none"}, "notes_on_the_results": {"notes": ["With 2% less and more volume (steps of 0.02 in ln V), and the shape and atoms relaxed, the pressure changes by +2.56 and −2.35 GPa, which is a bulk modulus of 123 GPa. Each 1% of volume changes a by 0.43% and c by 0.15%.", "The r²SCAN gap changes by +41 meV when squeezed and by −43 meV when stretched, so dE/d ln V is −2.10 eV and dE/dP is 17.2 meV per GPa.", "The least direct gap changes by +62 meV when squeezed and by −62 meV when stretched, so its dE/d ln V is −3.08 eV and its dE/dP is 25.1 meV per GPa."]}, "run_times": {"this_property": ["r²SCAN relaxation in a fixed cell, 5 runs (8 atoms, 363 k-points): from 5 s (2 steps) to 7 s (3 steps) on 4 vCPUs (AMD EPYC), summing to 29 s.", "r²SCAN single point with band energies, 3 runs (8 atoms, 300 k-points, bands at 45 k-points): 6 to 7 s each on 4 vCPUs (AMD EPYC), summing to 19 s.", "Together these used 3.2 vCPU-minutes."]}}